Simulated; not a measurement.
{"formula": "Na3ErSc2Se6", "space_group": "C2/m", "property": "refractive index and optical absorption", "method": {"name": "r²SCAN by independent particles, moved to HSE06's gap, without excitons, local fields, phonons or spin–orbit coupling", "program": "our DFT code", "known_error": "We have no test with 4f electrons held in the core, and in our tests on 54 other crystals with direct gaps over 1.2 eV, it missed the refractive index measured below the gap by 3% on average."}, "notes": ["The 4f electrons of Er are held in the core, so every transition from or to them is missing, and the real crystal can absorb light below these onsets.", "The onsets share the error of HSE06's gap. In our tests on six semiconductors with 4f electrons in the core, HSE06's gap was narrower than the measured one, mostly an edge of absorption, by 0.35 eV on average and by up to 0.6.", "Coordinates of k are in the reciprocal axes of the conventional cell.", "The remaining notes are on the crystal's structure and ground state.", "Er is calculated as trivalent, with its 4f electrons held in the core, so their moment and levels are left out. Its PAW file is pslibrary's, regenerated with an added f projector that was set by agreement with VASP.", "The gap in r²SCAN is typically 20 to 30% too narrow, by our tests."], "caution": "Some of these results are doubtful; see the notes after them.", "structure": {"cell": {"a": 6.897, "b": 11.948, "c": 7.266, "beta": 108.47}, "sites": [["Na", "2a", 0, 0, 0], ["Na", "4g", 0, 0.3351, 0], ["Er", "2d", 0, 0.5, 0.5], ["Sc", "4h", 0, 0.167, 0.5], ["Se", "4i", 0.2314, 0, 0.7227], ["Se", "8j", 0.2457, 0.3286, 0.7225]], "relaxed_in": "r²SCAN", "starting_structure": "a calculated one from the Alexandria database"}, "values": {"refractive_index_at_long_wavelengths": 2.43, "electronic_permittivity": 5.9, "refractive_index_at_589_nm": 2.63, "refractive_index_at_589_nm_by_polarisation": {"perpendicular to the ab plane": 2.45, "along b": 2.71, "along a": 2.71}, "birefringence_at_long_wavelengths": 0.174, "birefringence_at_589_nm": 0.258, "abbe_number": null, "onset_of_direct_absorption_at_1_per_μm_eV": 3.1, "onset_above_band_gap_eV": 0.75, "onset_of_direct_absorption_at_10_per_μm_eV": 3.21, "direct_absorption_at_589_nm_per_μm": 0, "efficiency_of_an_ideal_solar_cell_0.5_μm_thick_by_direct_absorption_percent": 2.5}, "ground_state": {"method": "r²SCAN", "program": "our DFT code", "energy_above_hull_meV_per_atom": 4, "magnetic_order_without_4f_moments": "none"}, "notes_on_the_results": {"notes": ["Every transition is moved up by 0.60 eV, which makes the least direct gap 2.98 eV, as in HSE06. The band gap in HSE06 is 2.36 eV, and without phonons nothing is absorbed between the two.", "The transition across r²SCAN's least direct gap, at a point near k = (0.01, 0.76, 0), is forbidden or nearly so: its Kane energy 2|p|²/m is under 0.01 eV. The first transition at that point whose mean Kane energy is 1 eV or more lies 0.87 eV higher.", "Some polarisation reaches 1 per μm at 3.10 eV, and at 3.24 eV all of them do, a spread of 0.14 eV. The first polarisation lies along a and the last perpendicular to the ab plane, 88° apart.", "Up to 10 eV, the mean ε₂, smoothed by 0.1 eV, has peaks of 9.8 at 3.7 eV, 8.1 at 5.4 eV and 6.4 at 7.9 eV.", "The mean index rises by 0.1927 from 656 to 486 nm, for an Abbe number of 8.4, which doesn't count, since with phonons the crystal would absorb some of that light across its indirect gap.", "Sunlight (AM1.5G) offers 8.1 mA/cm² above the band gap of 2.36 eV, of which a film 500 nm thick on a mirror, with no reflection at its front, absorbs 1.4 by direct transitions. With only the radiative loss of a perfect absorber with that gap, a film's efficiency would be 2.5%. With so indirect a gap a real film also absorbs with a phonon's help, as silicon does, and could be far more efficient."]}, "run_times": {"this_property": ["Our DFT code, HSE06 single point with band energies (12 atoms, 36 k-points, bands at 4 k-points): 71 s on 16 vCPUs (AMD EPYC).", "Our DFT code, r²SCAN single point with independent-particle optics (12 atoms, 4×4×4 k-mesh, 146 bands, k·p interpolation between the k-points): 45 s on 4 vCPUs (AMD EPYC).", "Our DFT code, r²SCAN single point with independent-particle optics (12 atoms, 4×4×4 k-mesh, 1 k-point for the optics, 36 empty bands): 15 s on 4 vCPUs (AMD EPYC).", "Together these used 23 vCPU-minutes."]}}